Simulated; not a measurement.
{"what": "Modifying a surface, as before an etch: added Br, on bare Ir(111)", "coverage": "6 Br atoms in the cell, which is 7.9 per nm², or 1/2 for each (1×1) cell of the unreconstructed face", "series": "The coverage changes, through 1, 3, 4, 6, 9 and 12 in the cell.", "method": "Plane-wave PAW DFT in our DFT code, with a smooth cutoff centred on 570 eV, a shifted 4×4 mesh, a dipole correction, and Gaussian smearing of 0.2 eV, extrapolated to zero. Slabs and gases were relaxed in r²SCAN+rVV10. RPBE and rev-vdW-DF2 are single points on the r²SCAN+rVV10 structures and lattice, and of those only rev-vdW-DF2 has dispersion. The cell keeps the untreated lattice, so a modified layer can be strained. Energies have no zero-point, thermal or spin–orbit terms, and none is a barrier. Each slab's energy had a search for lower electronic states, spin-polarised ones included. Each gas is the lowest of a few shapes, in each functional's own lowest spin, which needn't be the measured ground state.", "starting_surface": "Ir₆₀, over 76.4 Å². The slab was cut from the bulk crystal, with 5 atomic layers. The lowest 2 are held at the bulk's places.", "search": "Basin hopping with short anneals, on the learned potentials PET-MAD-XS and PET-MAD-S (1.6), which have no spin, tried 10,590 structures, with the added atoms on the surface, in its bonds and beneath it. The lowest structures at a lower coverage (repeated at other sites) and with other added elements were also tried here, first on a learned potential. The surface's own atoms could move, but none was added or lost. A structure didn't count if a molecule had come off, if two like added atoms had bonded, if one lay among the held atoms, or if it stood over 6 Å above the starting top. DFT calculated 16 of them and relaxed 5, with PET-MAD-S choosing the optimiser's steps. DFT ranked them without spin, apart from the few that had a search for lower states, and then tried 2 of the others again with spin. The lowest in this cell needn't be the real surface's form, nor one that it can reach.", "known_errors": "This kind's check against measurements passed for structures, and missed for energies and levels. In r²SCAN+rVV10, 25 bond lengths of adatoms on metals, Si and Ge were off by a mean 1.3% (0.03 Å), and the commonest site was right in all 30 layers, though for I on Ni(100) the lowest structure was a rebuilt one, and not the measured overlayer. It overbound H, O, Cl and I on metals by a mean 12% of the bond to the free atom (0.41 eV in 14 cases, against a mark of 8%), and by 28% in the four with a halogen. On those 14, rev-vdW-DF2 erred by 12% and RPBE by 5%. They take the lowest calculated coverage, which can be below the measured one. In r²SCAN+rVV10, eight changes of a work function, ionisation energy or electron affinity were off by a mean 38% (0.51 eV, against a mark of 25%), and 11 of 12 measured signs were right. The largest error was 87% (2.6 eV), for O on diamond, where the search found a rebuilt layer that the real surface needn't have. Against nine measured enthalpies of reactions among main-group gases, the bare electronic energies were off by a mean 2% (0.16 eV) in r²SCAN+rVV10, 8% in RPBE, 5% in rev-vdW-DF2 and 2% in HSE06. Against four of tungsten's fluorides, which also lack spin–orbit coupling, r²SCAN+rVV10 overbound by a mean 7% (0.9 eV). Removal energies haven't been checked against measurements, and aren't etch rates. They can jump by several eV between coverages, with how well the hole heals. Of about 1,600 whose remaining atoms another calculation also reached, a fifth were over 10% lower with the rest in its lowest known form. RPBE's removal energies can be far below the others'. In one test each on Si, TiN and HfO₂, relaxing the slabs in RPBE at its own volume raised them by 1, 5 and 19% (up to 0.65 eV), which closed under a fifth of that difference. A second search, twice as hard and from another seed, ended over 0.05 eV a cell above or below the first in 3 of 78 plain overlayers, and in 33 of 76 rebuilt layers. Those 33 differed by a median 3% of the mean reaction energy (0.04 eV), and four by over 10%. On the same structures and one k-point, VASP differed from our DFT code by a mean 0.7% in both 173 reaction energies (0.01 eV) and 100 removal energies (0.03 eV).", "lowest_structure_in_r²SCAN+rVV10": "The added atoms lie on the surface, and break none of its back bonds.", "reaction_energies_eV (negative is downhill)": [{"reaction": "1/2 Br₂(g) → Br(surface)", "mean_from_the_starting_surface": {"r²SCAN+rVV10": -1.72, "RPBE": -0.87, "rev-vdW-DF2": -1.49}, "methods_on_its_sign": "they agree", "mean_from_4_to_6_in_the_cell": {"r²SCAN+rVV10": -1.19, "RPBE": -0.36, "rev-vdW-DF2": -1.05}}, {"reaction": "Br(g) → Br(surface)", "mean_from_the_starting_surface": {"r²SCAN+rVV10": -2.89, "RPBE": -1.99, "rev-vdW-DF2": -2.73}, "methods_on_its_sign": "they agree"}, {"reaction": "HBr(g) → Br(surface) + 1/2 H₂(g)", "mean_from_the_starting_surface": {"r²SCAN+rVV10": -1.2, "RPBE": -0.39, "rev-vdW-DF2": -1.04}, "methods_on_its_sign": "they agree"}], "taking_off_an_atom": {"about": "The energy to take one atom of the surface into the gas, alone or with ligands from within 5 Å. PET-MAD-S ranked up to 12 unlike atoms that have enough within that reach, mostly with only their own and the nearest others, and DFT relaxed what the easiest of those left behind. That had no further search, so each value is an upper bound on its reaction's energy in this cell. A lone atom was taken from a modified site. Bonds and moves are net changes, since a like atom can drop into the hole. Only these products were tried.", "from_this_surface": [{"leaves_as": "IrBr(g)", "its_unpaired_electrons_in_r²SCAN+rVV10": 2, "energy_eV": {"r²SCAN+rVV10": 7.12, "RPBE": 4.91, "rev-vdW-DF2": 7.01}, "methods_on_the_sign": "they agree", "bonds_cut": {"Ir–Ir": 9}, "net_bonds_gained_by_the_rest": {"Ir–Br": -3}, "its_ligands": "It had 1 of its 1 ligand already.", "atoms_tried": 2, "largest_move_of_the_rest_Å": 1.0}, {"leaves_as": "IrBr₃(g)", "its_unpaired_electrons_in_r²SCAN+rVV10": 2, "energy_eV": {"r²SCAN+rVV10": 6.66, "RPBE": 3.4, "rev-vdW-DF2": 6.17}, "methods_on_the_sign": "they agree", "bonds_cut": {"Ir–Ir": 9, "Ir–Br": 6}, "net_bonds_gained_by_the_rest": {"Ir–Br": 3}, "its_ligands": "It had 1 of its 3 ligands, and took 2 from other atoms.", "atoms_tried": 2, "largest_move_of_the_rest_Å": 1.67, "with_the_rest_in_its_lowest_known_form": {"about": "Another calculation reached a lower structure of the remaining atoms, by taking Ir off the surface with added Br (3 in the cell). Getting there from this one may take several hops, which weren't calculated.", "energy_eV": {"r²SCAN+rVV10": 6.29, "RPBE": 3.03, "rev-vdW-DF2": 5.82}}}], "from_the_starting_surface": [{"leaves_as": "Ir(g)", "its_unpaired_electrons_in_r²SCAN+rVV10": 3, "energy_eV": {"r²SCAN+rVV10": 9.39, "RPBE": 8.04, "rev-vdW-DF2": 9.35}, "methods_on_the_sign": "they agree", "bonds_cut": {"Ir–Ir": 9}, "atoms_tried": 1, "largest_move_of_the_rest_Å": 0.05}]}, "the_modified_layer": {"about": "All in r²SCAN+rVV10, as means over each group. For the surface's own atoms, two numbers are the values before and after the modification. Bonds are judged by distance. A back bond joins two of the starting surface's atoms, other than H and terminal groups, and counts as broken once it's 25% longer or another atom has gone into it. ICOHP (more negative for a stronger covalent bond, and not a bond energy) and the bond order ICOBI come from our DFT code's own, still provisional projection, and compare only between bonds of the same elements. Bader's charges are left out where their basins are in doubt. Löwdin's depend on the projection, and show only trends.", "added_atoms": [{"atoms": "3 Br, bonded to 3 Ir, in an fcc hollow", "height_over_those_Å": 1.98, "Bader_charge_e": -0.1, "Löwdin_charge_e": 0.08, "Br–Ir": {"length_Å": 2.536, "ICOHP_eV": -2.0, "ICOBI": 0.32}}, {"atoms": "3 Br, bonded to 1 Ir", "height_over_those_Å": 2.5, "Bader_charge_e": -0.34, "Löwdin_charge_e": -0.32, "Br–Ir": {"length_Å": 2.496, "ICOHP_eV": -2.71, "ICOBI": 0.48}}], "lowest_and_highest_added_atom_over_the_starting_top_Å": [1.97, 2.58], "mean_distance_to_the_nearest_like_added_atom_Å": {"Br": 3.19}, "the_surface's_atoms": [{"atoms": "12 Ir, bonded to 1 Br of the added atoms", "rise_Å": 0.01, "Bader_charge_e": [-0.07, 0.07], "change_of_Löwdin_charge_e": 0.08, "back_bonds_an_atom": {"before": 9.0, "kept": 9.0}, "kept_back_bonds": {"to": "Ir", "length_Å": [2.699, 2.702], "ICOHP_eV": [-1.53, -1.46], "ICOBI": [0.277, 0.252]}}], "broken_back_bonds_in_the_cell": 0}, "levels_eV": {"work_function_before_and_after": {"r²SCAN+rVV10": [5.65, 5.47], "RPBE": [5.36, 5.12], "rev-vdW-DF2": [5.77, 5.41]}, "its_change": {"r²SCAN+rVV10": -0.17, "RPBE": -0.24, "rev-vdW-DF2": -0.36}}, "other_structures": {"others_that_r²SCAN+rVV10_relaxed_to_within_0.01_to_0.2_eV_a_cell": 2, "some_with_other_sites_or_bonds (which needn't be the next lowest)": [{"r²SCAN+rVV10_energy_above_this_one_eV_a_cell": 0.14, "added_atoms": "3 Br bonded to 2 Ir; 2 Br bonded to 1 Ir; 1 Br bonded to 3 Ir, in an fcc hollow. Broken bonds of the surface's own: 0."}, {"r²SCAN+rVV10_energy_above_this_one_eV_a_cell": 1.21, "added_atoms": "4 Br bonded to 2 Ir; 1 Br bonded to 1 Ir; 1 Br bonded to 3 Ir. Broken bonds of the surface's own: 9. New ones: 1."}]}, "structure": {"about": "Relaxed in r²SCAN+rVV10, in Cartesian Å, and without its 36 deepest atoms.", "cell": [[9.391, 0.0, 0.0], [-4.695, 8.133, 0.0], [0.0, 0.0, 28.0]], "added": ["Br 3.91 6.78 13.38", "Br -0.78 4.07 13.38", "Br 3.91 1.36 13.38", "Br 2.35 4.07 12.76", "Br -2.35 6.78 12.76", "Br 7.04 1.36 12.76"], "others": ["Ir -0.78 4.07 10.88", "Ir 3.91 1.36 10.88", "Ir 3.91 6.78 10.88", "Ir -0.76 6.78 10.79", "Ir 1.55 0.02 10.79", "Ir 1.55 2.69 10.79", "Ir 3.94 4.07 10.79", "Ir 1.55 5.44 10.79", "Ir 1.55 8.11 10.79", "Ir -0.76 1.36 10.79", "Ir 6.25 2.73 10.79", "Ir 6.25 5.40 10.79", "Ir 0.78 1.36 8.67", "Ir 0.78 6.78 8.67", "Ir 5.48 4.07 8.67", "Ir 5.47 6.78 8.62", "Ir -1.56 5.42 8.62", "Ir 0.78 4.07 8.62", "Ir 3.13 2.71 8.62", "Ir 5.47 1.36 8.62", "Ir 3.13 8.13 8.62", "Ir -1.56 2.72 8.62", "Ir 3.13 0.01 8.62", "Ir 3.13 5.43 8.62"]}, "run_times": ["r²SCAN+rVV10 relaxation of the starting surface in our DFT code, with other functionals' single points (60 atoms): 1,848 s on 16 vCPUs (AMD EPYC).", "r²SCAN+rVV10 relaxations of a gas in our DFT code, with other functionals' single points, 7 runs (1 to 4 atoms): 29 to 2,456 s each on 8 vCPUs (AMD EPYC).", "relaxations with the treatment undone, on the learned potential PET-MAD-S (1.6): 28 s on 32 vCPUs (Intel Xeon).", "r²SCAN+rVV10 relaxations of the surfaces that products leave behind, in our DFT code, with other functionals' single points, 2 runs (59 to 64 atoms): 1,747 to 4,467 s each on 32 vCPUs (Intel Xeon).", "basin hopping on the learned potentials PET-MAD-XS and PET-MAD-S (1.6), 2 runs (66 atoms): 654 to 658 s each on 16 vCPUs (Intel Xeon).", "r²SCAN+rVV10 relaxations of a coverage's candidates in our DFT code, with other functionals' single points, 2 runs (66 atoms): 3,172 to 10,196 s each on 32 vCPUs (Intel Xeon).", "relaxations with a learned potential, and not DFT, 2 runs (66 atoms): 1 to 2 s each on one shared H100.", "a look for atoms to remove, on the learned potential PET-MAD-S (1.6): 17 s on 32 vCPUs (AMD EPYC 9755)."]}